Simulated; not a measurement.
{"formula": "CaC2O4·3H2O", "space_group": "P-1", "property": "Bader charges", "method": {"name": "r²SCAN+rVV10, with Bader's analysis of the density", "program": "our DFT code", "known_error": "In our tests on over 100 crystals, our DFT code's and VASP's mean charges of an element differed by 0.01 e in the median, and by about 0.3 e at most, in perchlorates, where our DFT code's match a calculation with all the electrons."}, "notes": ["A Bader charge is not an oxidation state: in a salt it's usually smaller, and in an alloy it also counts how the atoms share the space.", "Our own script averages the atoms' charges, and gives any maximum of the density on a bond between two like atoms of a non-metal or metalloid to those atoms.", "The remaining notes are on the crystal's structure and ground state.", "The gap in r²SCAN+rVV10 is typically 20 to 30% too narrow, by our tests."], "structure": {"cell": {"a": 6.073, "b": 6.986, "c": 8.359, "alpha": 76.38, "beta": 69.31, "gamma": 69.67}, "sites": [["Ca", "2i", 0.0933, 0.2697, 0.1911], ["H", "2i", 0.1575, 0.2114, 0.836], ["H", "2i", 0.2139, 0.0013, 0.5769], ["H", "2i", 0.2671, 0.9793, 0.9137], ["H", "2i", 0.2918, 0.8481, 0.3722], ["H", "2i", 0.3766, 0.8107, 0.6694], ["H", "2i", 0.4629, 0.8664, 0.1847], ["C", "2i", 0.062, 0.398, 0.5489], ["C", "2i", 0.4193, 0.5759, 0.9446], ["O", "2i", 0.0721, 0.409, 0.6935], ["O", "2i", 0.1416, 0.2403, 0.475], ["O", "2i", 0.2207, 0.1225, 0.9312], ["O", "2i", 0.2311, 0.537, 0.9496], ["O", "2i", 0.2483, 0.8508, 0.6129], ["O", "2i", 0.2897, 0.8969, 0.2534], ["O", "2i", 0.4925, 0.7278, 0.8575]], "relaxed_in": "r²SCAN+rVV10", "starting_structure": "a measured one from the Crystallography Open Database"}, "values": {"mean_charges_e": {"Ca": 1.67, "H": 0.63, "C": 1.75, "O": -1.28}, "mean_basin_volumes_Å3": {"Ca": 11.5, "H": 1.9, "C": 5.3, "O": 16.6}}, "ground_state": {"method": "r²SCAN+rVV10", "program": "our DFT code", "energy_above_hull_meV_per_atom": 28, "magnetic_order": "none"}, "notes_on_the_results": {"notes": ["The basins leave out 3% of the cell, where the density is under 0.001 electrons per bohr³."]}, "run_times": {"this_property": ["Our DFT code, r²SCAN+rVV10 single point with Bader charges (32 atoms, 120 k-points): 20 s on 16 vCPUs (AMD EPYC)."]}}